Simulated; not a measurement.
{"series": "ZrO2 with n Ce on cation sites, in a cell of 32 formula units, as a (111) film at +2% strain", "what_changes": "the number n", "about": "These values are gathered from the members' own records, and the series may have further members that aren't given here. A pair of members is compared in the methods that have both. The methods disagree on it if two put it in opposite orders, each by more than any stated margin, and it's otherwise too close to tell if one is within that margin. Signs are counted likewise. A percentage is null where the mean size is within the margin. Agreement between methods doesn't show that they're right.", "quantities": [{"quantity": "the monoclinic (P2₁/c) phase's energy over that of the polar phase in the film's named orientation, in meV per formula unit"}, {"quantity": "the tetragonal (P4₂/nmc) phase's energy over that of the polar phase in the film's named orientation, in meV per formula unit"}, {"quantity": "the best-oriented polar phase's energy over that of the polar phase in the film's named orientation, in meV per formula unit"}, {"quantity": "the polar phase's gap, in eV", "methods_and_checks": ["DFT, from structures that the learned potential PET-MAD proposed. Each semilocal functional has its own relaxations, and any other method is a single point on those of r²SCAN+rVV10. A film is a bulk cell, strained from its own composition's stress-free polar phase. The gap counts a defect's level. The nearest checks against measurements follow. The HSE06 gap, against a film of Hf0.5Zr0.5O2: 6% too high on 1 value (mark 10%). This met our marks."], "agreement": {"margin": 0.03, "all methods": {"on_each_pair's_order": {"agree": 3, "disagree": 0}}}}, {"quantity": "the barrier to uniform reversal by the tetragonal structure, in meV per formula unit"}, {"quantity": "the barrier to uniform reversal across the cation planes, in meV per formula unit"}, {"quantity": "the barrier on the lowest free path found, in meV per formula unit"}, {"quantity": "the polarisation that reverses by the tetragonal structure, in μC/cm²", "methods_and_checks": ["DFT, from structures that the learned potential PET-MAD proposed. Each semilocal functional has its own relaxations, and any other method is a single point on those of r²SCAN+rVV10. A film is a bulk cell, strained from its own composition's stress-free polar phase. The nearest checks against measurements follow, for r²SCAN+rVV10. The polarisation by the tetragonal route, against spontaneous ones inferred from Y-doped HfO2 films: 12% off on 3 values (mark 20%). This met our marks. That polarisation, against √3 times the remanent one of (111) HfO2 films with Ce, Y or Zr: 2.1 times as large on 5 values (mark 20%); the changes are 46% off; 2 of 2 go the right way. This missed our marks. A remanent value counts only the part of a film that is polar and switches."], "agreement": {"margin": 0.3, "all methods": {"on_each_pair's_order": {"agree": 3, "disagree": 0}}}}, {"quantity": "the polarisation that reverses across the cation planes, in μC/cm²", "methods_and_checks": ["DFT, from structures that the learned potential PET-MAD proposed. Each semilocal functional has its own relaxations, and any other method is a single point on those of r²SCAN+rVV10. A film is a bulk cell, strained from its own composition's stress-free polar phase. The nearest checks against measurements follow, for r²SCAN+rVV10. The polarisation by the tetragonal route, against spontaneous ones inferred from Y-doped HfO2 films: 12% off on 3 values (mark 20%). This met our marks. That polarisation, against √3 times the remanent one of (111) HfO2 films with Ce, Y or Zr: 2.1 times as large on 5 values (mark 20%); the changes are 46% off; 2 of 2 go the right way. This missed our marks. A remanent value counts only the part of a film that is polar and switches."], "agreement": {"margin": 0.3, "all methods": {"on_each_pair's_order": {"agree": 3, "disagree": 0}}}}]}